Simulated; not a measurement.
{"formula": "Ca4GdO(BO3)3", "space_group": "Cm", "property": "band gap and magnetic moments under pressure", "method": {"name": "r²SCAN, from cells of slightly less and more volume with the shape and atoms relaxed, at 0 K", "program": "dft", "known_error": "In our tests of r²SCAN on nine mostly stiff crystals without moments, the gap's dE/d ln V was on average 1.0 eV from the measured one and its dE/dP 7 meV per GPa, though a soft crystal's error per GPa can be many times that, and those tests say nothing of a magnet's slopes."}, "notes": ["The remaining notes are on the crystal's structure and ground state.", "The gap in r²SCAN is typically 20 to 30% too narrow, by our tests.", "r²SCAN can choose the wrong magnetic order, or give one to a crystal that really has none."], "structure": {"cell": {"a": 8.077, "b": 15.998, "c": 3.552, "beta": 101.28}, "sites": [["Ca", "4b", 0, 0.1127, 0], ["Ca", "4b", 0.1227, 0.3175, 0.3293], ["Gd", "2a", 0.3592, 0, 0.6728], ["B", "2a", 0.7341, 0, 0.3733], ["B", "4b", 0.3093, 0.1944, 0.7549], ["O", "2a", 0.1855, 0, 0.0924], ["O", "2a", 0.5599, 0, 0.2765], ["O", "4b", 0.1521, 0.1718, 0.5572], ["O", "4b", 0.3201, 0.4253, 0.4214], ["O", "4b", 0.3279, 0.269, 0.9502], ["O", "4b", 0.4472, 0.1429, 0.7527]], "relaxed_in": "r²SCAN", "starting_structure": "a measured one from the Crystallography Open Database"}, "values": {"gap_slope_with_pressure_meV_per_GPa": 58.3, "gap_slope_with_log_volume_eV": -6.28, "least_direct_gap_slope_with_log_volume_eV": -6.19, "log_moment_slope_with_log_volume": 0.02, "hydrostatic_bulk_modulus_GPa": 108}, "ground_state": {"method": "r²SCAN", "program": "dft", "energy_above_hull_meV_per_atom": 0, "band_gap_eV": 4.95, "magnetic_order": "antiferromagnetic"}, "notes_on_the_results": {"notes": ["With 2% less and more volume (steps of 0.02 in ln V), and the shape and atoms relaxed, in the same magnetic order, the pressure changes by +2.25 and −2.06 GPa, which is a bulk modulus of 108 GPa. Each 1% of volume changes a by 0.31%, b by 0.34% and c by 0.36%, and the angles too.", "The r²SCAN gap changes by +124 meV when squeezed and by −128 meV when stretched, so dE/d ln V is −6.28 eV and dE/dP is 58.3 meV per GPa.", "The least direct gap changes by +124 meV when squeezed and by −124 meV when stretched, so its dE/d ln V is −6.19 eV and its dE/dP is 57.5 meV per GPa.", "The integral of the spin density's size, which is 0.39 μB per atom, changes by −0.04% when squeezed and by +0.04% when stretched, so d ln m/d ln V is 0.02."]}, "run_times": {"this_property": ["r²SCAN relaxation in a fixed cell, 9 runs (36 atoms, 96 k-points, spin-polarised): from 1.9 min (3 steps) to 4.0 min (6 steps) on 16 vCPUs (AMD EPYC), summing to 26 min.", "r²SCAN single point with band energies, 3 runs (36 atoms, 96 k-points, spin-polarised): from 2.1 min (bands at 79 k-points) to 4.5 min (bands at 80 k-points) on 16 vCPUs, summing to 8.8 min.", "Together these used 9.2 vCPU-hours."]}}